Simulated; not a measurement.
{"formula": "La10Si8O3", "space_group": "P6/mmm", "property": "Raman spectrum", "method": {"name": "harmonic modes at Γ, from force constants by perturbation theory in r²SCAN", "program": "The DFT code, with our own scripts for the modes and their symmetries", "known_error": "In our tests on 8 metals, half of 23 measured Raman lines were met within 2.1%, but three were 13 to 15% off; none of those crystals had an imaginary mode at Γ."}, "notes": ["Only a few kinds of bond are examined in naming a mode's motion, so it may also stretch others.", "The lines' areas aren't calculated.", "The k-points can move a metal's low modes far: in our tests a denser mesh raised one by half in one metal, and made a large imaginary one real in another."], "caution": "Some of these results are doubtful; see the notes after them.", "values": {"lines_allowed_by_symmetry": 9, "strongest_line_cm-1": null, "strongest_line_percent_of_area": null, "strongest_line_efficiency_1e-9_per_cm_per_sr": null, "total_efficiency_1e-9_per_cm_per_sr": null, "lines": [{"frequency_cm-1": 87, "symmetry": "E2g", "kinetic_energy_and_motion": "La 99%"}, {"frequency_cm-1": 94, "symmetry": "E1g", "kinetic_energy_and_motion": "La 93%"}, {"frequency_cm-1": 111, "symmetry": "E2g", "kinetic_energy_and_motion": "La 99%"}, {"frequency_cm-1": 119, "symmetry": "A1g", "kinetic_energy_and_motion": "La 100%"}, {"frequency_cm-1": 204, "symmetry": "E1g", "kinetic_energy_and_motion": "Si 93%"}, {"frequency_cm-1": 212, "symmetry": "E2g", "kinetic_energy_and_motion": "Si 99%"}, {"frequency_cm-1": 245, "symmetry": "E2g", "kinetic_energy_and_motion": "Si 99%"}, {"frequency_cm-1": 330, "symmetry": "A1g", "kinetic_energy_and_motion": "Si 100%"}, {"frequency_cm-1": 389, "symmetry": "E2g", "kinetic_energy_and_motion": "Si 100%; stretches Si–Si"}], "optical_modes_by_where_symmetry_allows_them": {"Raman": "2A1g + 2E1g + 5E2g", "infrared": "5A2u + 9E1u", "neither Raman nor infrared": "2A2g + 2B1g + 4B1u + B2g + 4B2u + 4E2u"}}, "structure": {"cell": {"a": 10.982, "c": 4.679}, "sites": [["La", "1a", 0, 0, 0], ["La", "3g", 0.5, 0, 0.5], ["La", "6l", 0.2097, 0.4194, 0], ["Si", "2d", "1/3", "2/3", 0.5], ["Si", "6k", 0.2172, 0, 0.5], ["O", "3f", 0.5, 0, 0]], "relaxed_in": "r²SCAN", "starting_structure": "a measured one from the Crystallography Open Database"}, "ground_state": {"method": "r²SCAN", "program": "dft", "energy_above_hull_meV_per_atom": 8, "magnetic_order": "none"}, "notes_on_the_results": {"notes": ["In r²SCAN the crystal has no gap, so any laser would be in resonance.", "An imaginary frequency means that in r²SCAN the crystal would distort along that vibration. Moving the atoms along the vibration at 81i cm⁻¹ would lower the space group to Amm2, or further, depending on how its components are combined.", "An imaginary mode, E1u at 81i cm⁻¹, isn't Raman-active, and so isn't among the lines.", "Its harmonic spectrum, by frozen waves, has a mode of 80i cm⁻¹ at M, so the crystal may distort at 0 K, and all of this is for the undistorted structure."]}, "run_times": {"this_property": ["r²SCAN DFPT Γ-point phonons with their ground state (21 atoms, 275 k-points): 39 min on 16 vCPUs (AMD EPYC)."]}}